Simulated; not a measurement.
{"formula": "Be2TeSe", "space_group": "P-4m2", "property": "second-order optical susceptibility", "method": {"name": "r²SCAN perturbation theory to third order, for the electrons at low frequency with the ions held", "program": "The DFT code, with our own scripts for the figures over directions", "known_error": "In our tests on 17 crystals with gaps over 1.5 eV in r²SCAN, a main entry was typically 15% from the one measured with infrared light and at worst 3 times it, in NaNO₂, and small entries were far rougher."}, "notes": ["The response has local fields but no excitons, and keeps r²SCAN's own gap, which is about 2.3 eV on its k-mesh, though a mesh can miss the band edges.", "d is half of χ⁽²⁾, in Voigt's notation with x, y and z along a, b and c. Symmetry, and Kleinman's at low frequency, gives the entries that aren't listed, and all change sign in the inverted crystal.", "A powder's d is Kurtz and Perry's root mean square over orientations, which ignores phase matching. The largest d is a size, without its sign.", "Miller's ratio is the powder's d over the cube of the mean linear susceptibility.", "A direction in square brackets is a lattice vector's.", "The values leave out spin–orbit coupling.", "The remaining notes are on the crystal's structure and ground state.", "The gap in r²SCAN is typically 20 to 30% too narrow, by our tests.", "With spin–orbit coupling a gap in r²SCAN is usually too narrow, so it needn't be nearer the real one than the gap without."], "values": {"powder_d_pm_per_V": 4.04, "largest_d_with_pump_and_harmonic_polarised_alike_pm_per_V": 5.52, "light_polarised_for_that_d": "along [201]", "d_pm_per_V": {"d31": 4.78}, "refractive_indices_for_light_polarised": {"across c": 2.508, "along c": 2.505}, "miller_ratio_pm_per_V": 0.027}, "structure": {"cell": {"a": 3.834, "c": 5.407}, "sites": [["Be", "2g", 0, 0.5, 0.2705], ["Te", "1a", 0, 0, 0], ["Se", "1c", 0.5, 0.5, 0.5]], "relaxed_in": "r²SCAN", "starting_structure": "a calculated one from the Open Quantum Materials Database"}, "ground_state": {"method": "r²SCAN", "program": "dft", "energy_above_hull_meV_per_atom": 42, "magnetic_order": "none"}, "run_times": {"this_property": ["r²SCAN DFPT Raman tensors and χ⁽²⁾ with their ground state (4 atoms, 180 k-points, 968-point k-mesh for the density and further k-points of its own for the field's response): 42 s on 16 vCPUs (AMD EPYC)."]}}